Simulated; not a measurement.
{"formula": "Ag2BeGeS4", "space_group": "I-4", "property": "Seebeck coefficient against doping and temperature", "of": {"carriers": "electrons"}, "method": {"name": "Boltzmann equation at a constant relaxation time, on r²SCAN's bands with spin–orbit coupling", "program": "The DFT code and BoltzTraP2 26.3.1"}, "notes": ["BoltzTraP2 interpolated the bands from 311 k-points that symmetry leaves distinct, and misses further points near the edges by about 1 meV.", "Each mass is that of one parabolic band with as many electrons and the same conductivity or Seebeck coefficient.", "The values without an axis are for grains of all orientations side by side.", "While one sign of carrier conducts, the coefficient depends on how the relaxation time changes with energy, and not on its length. The second set of values has scattering in proportion to the density of states, which in doped crystals missed measurements by more, nearly always falling short, and sometimes had the wrong sign.", "Doping only moves the Fermi level in the static crystal's bands, which is crude at 10²¹ per cm³. Phonon drag and polarons are left out, and whether the crystal can be so doped or so heated isn't calculated.", "The remaining notes are on the crystal's structure and ground state.", "r²SCAN puts Cu's and Ag's filled d levels too high, so such a compound's gap is typically 0.6 to 1.1 eV too narrow, and can close."], "caution": "Some of these results are doubtful; see the notes after them.", "values": {"net_doping_per_cm3": [1e+18, 1e+19, 1e+20, 1e+21], "seebeck_coefficient_microvolt_per_K": {"300 K": [-314, -139, -74, -31], "600 K": [-437, -252, -140, -63], "900 K": [-546, -354, -200, -90]}, "seebeck_coefficient_with_scattering_by_density_of_states_microvolt_per_K": {"300 K": [-260, -92, 37, 20], "600 K": [-350, -160, -5, 30], "900 K": [-423, -229, -56, 34]}, "seebeck_coefficient_by_axis_microvolt_per_K": {"a": {"300 K": [-315, -139, -77, -37], "600 K": [-440, -256, -146, -71], "900 K": [-554, -362, -209, -99]}, "c": {"300 K": [-314, -138, -68, -13], "600 K": [-430, -245, -126, -36], "900 K": [-528, -336, -179, -63]}}, "conductivity_over_relaxation_time_1e18_per_ohm_m_s": {"300 K": [0.11, 1.0, 7.4, 35], "600 K": [0.09, 0.86, 6.4, 32], "900 K": [0.064, 0.62, 5.1, 27]}, "conductivity_over_relaxation_time_by_axis_1e18_per_ohm_m_s": {"a": {"300 K": [0.11, 1.0, 7.5, 40], "600 K": [0.091, 0.87, 6.6, 36], "900 K": [0.066, 0.65, 5.4, 31]}, "c": {"300 K": [0.11, 1.0, 7.0, 26], "600 K": [0.089, 0.84, 5.9, 23], "900 K": [0.06, 0.58, 4.5, 19]}}, "fermi_level_above_the_conduction_band_bottom_eV": {"300 K": [-0.03, 0.06, 0.22, 0.43], "600 K": [-0.12, 0.01, 0.18, 0.41], "900 K": [-0.27, -0.08, 0.12, 0.38]}, "conductivity_mass_in_electron_masses": {"300 K": [0.26, 0.27, 0.38, 0.8], "600 K": [0.31, 0.33, 0.44, 0.89], "900 K": [0.44, 0.45, 0.56, 1.0]}, "seebeck_mass_in_electron_masses": {"300 K": [0.25, 0.25, 0.55, 1.0], "600 K": [0.32, 0.35, 0.59, 1.1], "900 K": [0.5, 0.52, 0.69, 1.1]}, "highest_power_factor_over_relaxation_time_1e10_W_per_m_K2_s": {"300 K": 5.6, "600 K": 16, "900 K": 26}, "doping_at_that_power_factor_per_cm3": {"300 K": 3e+20, "600 K": 3e+20, "900 K": 4e+20}, "seebeck_coefficient_at_that_power_factor_microvolt_per_K": {"300 K": -62, "600 K": -101, "900 K": -132}, "with_a_coefficient_of_at_least_100_microvolt_per_K": {"highest_power_factor_over_relaxation_time_1e10_W_per_m_K2_s": {"300 K": 2.0}, "doping_at_that_power_factor_per_cm3": {"300 K": 1e+19}, "seebeck_coefficient_at_that_power_factor_microvolt_per_K": {"300 K": -122}}, "gap_of_these_bands_eV": 1.95}, "structure": {"cell": {"a": 5.67, "c": 9.837}, "sites": [["Ag", "2a", 0, 0, 0], ["Ag", "2c", 0, 0.5, 0.25], ["Be", "2b", 0, 0, 0.5], ["Ge", "2d", 0, 0.5, 0.75], ["S", "8g", 0.194, 0.2426, 0.6193]], "relaxed_in": "r²SCAN", "starting_structure": "a calculated one, made by putting other elements into a structure from the Materials Project or the Crystallography Open Database and relaxing it with the learned potential PET-OMat"}, "ground_state": {"method": "r²SCAN", "program": "dft", "energy_above_hull_meV_per_atom": 0, "magnetic_order": "none"}, "notes_on_the_results": {"notes": ["The bands have a gap of 1.95 eV, against a gap of 1.96 eV without spin–orbit coupling.", "Within 0.3 eV of their bottom, the conduction bands have minima at Γ (one valley) and at the zone-boundary point k = (0.5, 0.5, 0) (2 valleys, 0.21 eV higher). Here k is in the reciprocal axes of the conventional cell. Valleys with a barrier of under 15 meV between them count as one.", "The highest power factor is sought among the dopings of 10¹⁷ to 10²¹ per cm³ that give the coefficient the carriers' own sign, and leave the Fermi level within 0.5 eV of the gap. At 300 K its coefficient is under 100 μV/K in size, so the carriers' own conduction of heat would leave a poor thermoelectric."], "on_the_method": {"known_error": "In our only tests with gaps over 1 eV in r²SCAN, on three oxides and TiCoSb, whose gaps reach 2.2 eV, it fell short of all 14 measured coefficients, typically by a third."}}, "run_times": {"this_property": ["r²SCAN+SOC single point with band energies, 3 runs (8 atoms, 4×4×4 k-mesh): from 10 s (bands at 39 k-points) to 32 s (bands at 196 k-points) on 16 vCPUs (AMD EPYC), summing to 65 s.", "BoltzTraP2, band interpolation and Boltzmann transport (8 atoms, 14 bands, 311 irreducible k-points): 6 s on 4 vCPUs (AMD EPYC).", "BoltzTraP2, band interpolation and search for valleys (8 atoms, 14 bands, 311 irreducible k-points): 3 s on 4 vCPUs (AMD EPYC).", "Together these used 18 vCPU-minutes."]}}